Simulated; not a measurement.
{"series": "desorption of a radical, as the crystal changes (reaction: H* → H(g); face: (111)A-2×2; cover of the other sites: none; other atom's group: nothing)", "what_changes": "the crystal", "about": "These values are gathered from the members' own records, and the series may have further members that aren't given here. A pair of members is compared in the methods that have both. The methods disagree on it if two put it in opposite orders, each by more than any stated margin, and it's otherwise too close to tell if one is within that margin. Signs are counted likewise. A percentage is null where the mean size is within the margin. Agreement between methods doesn't show that they're right.", "quantities": [{"quantity": "the desorption energy, in eV", "methods_and_checks": ["Plane-wave PAW DFT on slabs in the DFT code, with no zero-point terms. A learned potential proposed the structures, r²SCAN+rVV10 converged them, and any other method is a single point on those. Too few measurements were found to check this sort of step. Against the measured barrier to methyl's desorption from GaAs(001), whose face and coverage needn't be ours, r²SCAN+rVV10 was 0.37 eV too low (19% of its size). On the same structures the error was 0.26 eV (13%) in HSE06-D3(BJ), 0.36 eV (18%) in rev-vdW-DF2, 0.74 eV (38%) in RPBE. RPBE has no dispersion term, so can put a state that dispersion binds, as it does a large adsorbed molecule, far too high. The methods' agreement is therefore also counted without it."], "members": [{"member": "GaAs, at a surface Ga atom", "r²SCAN+rVV10": 1.83, "HSE06-D3(BJ)": 1.53, "rev-vdW-DF2": 1.95, "RPBE": 1.78}, {"member": "InP, at a surface In atom", "r²SCAN+rVV10": 1.42, "HSE06-D3(BJ)": 1.17, "rev-vdW-DF2": 1.52, "RPBE": 1.37}], "agreement": {"margin": 0.03, "all methods but RPBE": {"on_each_member's_sign": {"agree": 2, "disagree": 0}, "on_each_pair's_order": {"agree": 1, "disagree": 0}}, "all methods": {"on_each_member's_sign": {"agree": 2, "disagree": 0}, "on_each_pair's_order": {"agree": 1, "disagree": 0}}, "HSE06-D3(BJ) against r²SCAN+rVV10": {"on_each_member's_sign": {"agree": 2, "disagree": 0}, "on_each_pair's_order": {"agree": 1, "disagree": 0}, "mean_difference": -0.275, "mean_absolute_difference_as_percent_of_the_mean_size": 16.9, "mean_absolute_difference_in_changes_between_members_as_percent_of_their_mean_size": 12.2}, "rev-vdW-DF2 against r²SCAN+rVV10": {"on_each_member's_sign": {"agree": 2, "disagree": 0}, "on_each_pair's_order": {"agree": 1, "disagree": 0}, "mean_difference": 0.11, "mean_absolute_difference_as_percent_of_the_mean_size": 6.8, "mean_absolute_difference_in_changes_between_members_as_percent_of_their_mean_size": 4.9}, "RPBE against r²SCAN+rVV10": {"on_each_member's_sign": {"agree": 2, "disagree": 0}, "on_each_pair's_order": {"agree": 1, "disagree": 0}, "mean_difference": -0.05, "mean_absolute_difference_as_percent_of_the_mean_size": 3.1, "mean_absolute_difference_in_changes_between_members_as_percent_of_their_mean_size": 0.0}}}]}